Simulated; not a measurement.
{"formula": "Li2Fe3SbO8", "space_group": "P6_3mc", "property": "orbital make-up of the electronic states", "method": {"name": "r²SCAN+U (U = 2.5 eV on Fe), with Löwdin's projections of the states", "program": "our DFT code", "known_error": "In our tests on eleven compounds of Cr to Ni, VASP's U, which acts on other orbitals than our DFT code's, gave the d states 1 to 9 points more of the valence edge, in one made the lowest empty state another band's, and moved the d states' centre up by up to 0.4 eV and the anion's p down by up to 0.6 in the five where those were compared, while another choice of orbitals often changes a share by 10 to 60% of itself."}, "notes": ["Our DFT code projects the states on free atoms' orbitals, made orthogonal by Löwdin's method, and our own script averages over energy, so counts and shares are approximate.", "A shell's centre is the mean energy of the middle 80% of its filled states, over all its element's atoms, and its marks are the means around their 10% and 90% points. Its count includes its share of the bonds, so a formally empty shell has one too.", "What a shell has below the lowest energy that is counted, as in the 2s bands of N, O and F, is left out, so its count can be short.", "Energies are from the valence-band top, and states are counted down to −12 eV, or −17 for Sb 5s. A shell may have gaps between its marks, so its centre is a mean and needn't be a level. Weight in a distant band can pull a mark far out, and the centre too.", "The U lowers the filled states of the shell that it acts on and raises the empty ones, so these figures depend on its size.", "The shares of the highest filled and the lowest empty state are means over any states that are degenerate with them. Those within 0.3 eV can differ, since a flatter band nearby can outweigh that state.", "The rest of the states lies in shells that aren't named, such as most elements' outer s, or in no orbital, as between the atoms. Most metals' empty p shells aren't projected on, so their neighbours' counts and shares take in part of that weight.", "These states are calculated without spin–orbit coupling, which would split Sb 5p.", "The remaining notes are on the crystal's structure and ground state.", "In our tests on oxides, the gap in r²SCAN with a U missed measured ones by 0.5 eV on average, and was about as often too wide as too narrow.", "r²SCAN+U can choose the wrong magnetic order, or give one to a crystal that really has none."], "caution": "The crystal's structure or ground state is in some doubt; see the notes after the results.", "structure": {"cell": {"a": 5.939, "c": 9.628}, "sites": [["Li", "2a", 0, 0, 0], ["Li", "2b", "1/3", "2/3", 0.0848], ["Fe", "6c", 0.1704, 0.8296, 0.7752], ["Sb", "2b", "1/3", "2/3", 0.5014], ["O", "2a", 0, 0, 0.187], ["O", "2b", "1/3", "2/3", 0.8831], ["O", "6c", 0.1681, 0.8319, 0.3939], ["O", "6c", 0.4813, 0.5187, 0.6412]], "relaxed_in": "r²SCAN+U (U = 2.5 eV on Fe)", "starting_structure": "a calculated one from the Materials Project"}, "values": {"filled_shells": {"Fe 3d": {"electrons_per_atom": 5.6, "centre_eV": -5.94, "lower_mark_eV": -7.3, "upper_mark_eV": -2.1}, "Sb 5s": {"electrons_per_atom": 0.7, "centre_eV": -8.56, "lower_mark_eV": -9.0, "upper_mark_eV": -6.0}, "Sb 5p": {"electrons_per_atom": 1.1, "centre_eV": -5.13, "lower_mark_eV": -7.0, "upper_mark_eV": -3.1}, "O 2p": {"electrons_per_atom": 5.2, "centre_eV": -3.03, "lower_mark_eV": -6.0, "upper_mark_eV": -1.1}}, "shares_within_0.3_eV_of_the_valence_band_top_percent": {"O 2p": 77, "Fe 3d": 20, "the rest": 2}, "shares_within_0.3_eV_of_the_conduction_band_bottom_percent": {"Fe 3d": 90, "O 2p": 7, "Sb 5s": 2, "the rest": 1}, "shares_of_the_highest_filled_state_percent": {"O 2p": 78, "Fe 3d": 20, "the rest": 2}, "shares_of_the_lowest_empty_state_percent": {"Fe 3d": 93, "O 2p": 4, "Sb 5s": 1, "the rest": 2}}, "ground_state": {"method": "r²SCAN+U", "program": "our DFT code", "energy_above_hull_meV_per_atom": 16, "magnetic_order": "antiferromagnetic"}, "notes_on_the_results": {"notes": ["The remaining notes are on the crystal's structure and ground state.", "In its magnetic order, a distortion shifts atoms by up to 0.01 Å, which is averaged out in the structure that is given."]}, "run_times": {"this_property": ["Our DFT code, r²SCAN+U single point with density of states (56 atoms, 45 k-points, 360-point k-mesh for the density of states, spin-polarised): 13 min on 16 vCPUs (AMD EPYC)."]}}